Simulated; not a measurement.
{"formula": "Ba2TiGe2O8", "space_group": "P4bm", "property": "Seebeck coefficient against doping and temperature", "of": {"carriers": "electrons"}, "method": {"name": "Boltzmann equation at a constant relaxation time, on HSE06's bands with spin–orbit coupling, as our own script fitted them to its levels and r²SCAN's", "program": "The DFT code and BoltzTraP2 26.3.1", "known_error": "In our only tests with gaps over 1 eV in r²SCAN, on three oxides and TiCoSb, whose gaps reach 2.2 eV, it fell short of all 14 measured coefficients, typically by a third."}, "notes": ["BoltzTraP2 interpolated the bands from 276 k-points that symmetry leaves distinct, and misses further points near the edges by about 3 meV.", "Each mass is that of one parabolic band with as many electrons and the same conductivity or Seebeck coefficient.", "The values without an axis are for grains of all orientations side by side.", "While one sign of carrier conducts, the coefficient depends on how the relaxation time changes with energy, and not on its length. The second set of values has scattering in proportion to the density of states, which in doped crystals missed measurements by more, nearly always falling short, and sometimes had the wrong sign.", "The highest power factor is sought among the dopings of 10¹⁷ to 10²¹ per cm³ that give the coefficient the carriers' own sign, and leave the Fermi level within 0.5 eV of the gap.", "Doping only moves the Fermi level in the static crystal's bands, which is crude at 10²¹ per cm³. Phonon drag and polarons are left out, and whether the crystal can be so doped or so heated isn't calculated.", "The remaining notes are on the crystal's structure and ground state.", "A measured crystal that otherwise matches it is reported with a distortion to a lower symmetry, which the calculated one lacks.", "In a wide-gap oxide of Ti, V, Nb, Ta, Mo or W, the gap in r²SCAN is typically 0 to 15% below the measured edge of absorption, by our tests."], "caution": "Some of these results are doubtful; see the notes after them.", "structure": {"cell": {"a": 8.762, "c": 5.365}, "sites": [["Ba", "4c", 0.172, 0.672, 0], ["Ti", "2a", 0, 0, 0.4425], ["Ge", "4c", 0.3681, 0.8681, 0.4784], ["O", "2a", 0, 0, 0.7568], ["O", "2b", 0.5, 0, 0.3414], ["O", "4c", 0.3729, 0.8729, 0.7972], ["O", "8d", 0.0806, 0.1985, 0.3296]], "relaxed_in": "r²SCAN", "starting_structure": "a measured one from the Crystallography Open Database"}, "values": {"seebeck_coefficient_microvolt_per_K": null}, "ground_state": {"method": "r²SCAN", "program": "dft", "energy_above_hull_meV_per_atom": 9, "magnetic_order": "none"}, "notes_on_the_results": {"notes": ["The fit to HSE06's levels misses by more than our check allows. So the figures are only a guide, and aren't counted as this crystal's values.", "The bands are r²SCAN's, corrected by a fit to HSE06's own levels at 59 k-points. Near the edges the fit misses a point that is left out of it by about 125 meV, on average.", "The bands have a gap of 5.69 eV, against a gap of 4.51 eV in r²SCAN with spin–orbit coupling.", "Within 0.3 eV of their bottom, the conduction bands have minima at a point near k = (0.08, 0.08, 0) (one valley), at Γ (one valley, 0.02 eV higher), at a point near k = (0, 0, 0.12) (2 valleys, 0.26 eV higher), at a point near k = (0.1, 0.1, 0.06) (one valley, in one spin–orbit branch, 0.29 eV higher) and further off at other points. Here k is in the reciprocal axes of the conventional cell. Near the conduction band's bottom the fit misses one of HSE06's own levels by 246 meV, so a valley there may be only the fit's, and the electrons' masses and coefficients may be well off. Valleys with a barrier of under 15 meV between them count as one. Where the coupling parts the spins, a valley that is named for a point may lie beside it.", "The remaining notes are on the crystal's structure and ground state.", "The crystal's relaxation began in space group Cmm2 with 26 atoms in the primitive cell, and ended within 0.03 Å of the higher symmetry of space group P4bm."]}, "run_times": {"this_property": ["r²SCAN+SOC single point with band energies, 9 runs (26 atoms, 24 k-points): from 21 s (bands at 5 k-points) to 4.6 min (bands at 60 k-points) on 16 vCPUs, summing to 12 min.", "Gaussian-process model of a hybrid's correction to the bands, 5 runs: 2 to 4 s each on 4 vCPUs (AMD EPYC), summing to 15 s.", "HSE06+SOC single point with band energies, 5 runs (26 atoms, 8 k-points, light settings): from 2.5 min (bands at 9 k-points) to 3.1 min (bands at 12 k-points) on 32 vCPUs (AMD EPYC), summing to 14 min.", "BoltzTraP2, band interpolation and Boltzmann transport (26 atoms, 58 bands, 276 irreducible k-points): 18 s on 4 vCPUs (AMD EPYC).", "BoltzTraP2, band interpolation and search for valleys (26 atoms, 58 bands, 276 irreducible k-points): 7 s on 4 vCPUs (AMD EPYC).", "Together these used 11 vCPU-hours."]}}